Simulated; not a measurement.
{"formula": "WAl2", "space_group": "Cmcm", "property": "relaxed structure and formation energy", "method": {"name": "r²SCAN", "program": "our DFT code", "known_error": "On alloys and other crystals with few anions or none in our tests, it missed measured formation enthalpies by 0.05 eV per atom and volumes by 1.5% on average. Its competing phases and elements may have used any of our builds. Put on one zero, their energies agreed within 0.13 meV per atom in nine of ten, but about one magnetic run in fifty ended in another state."}, "notes": ["A learned potential took the relaxation's first steps, and DFT finished it. No distortion of lower symmetry was looked for, except any that an order of spins or orbitals brings, so the crystal may be unstable against one.", "The values with spin–orbit coupling rest on a further run, with no atom moved. All the others leave it out. In our tests on six compounds, our DFT code and VASP differed by 0.01 eV per atom on average in the coupling's effect on the formation energy.", "The hull is built from a list of measured and predicted phases of these elements, in the same method. Most of those were relaxed by a learned potential and then loosely by DFT, which in a few left the potential's cell as it was.", "In our tests the cohesive energies of 22 transition metals missed by 0.4 eV per atom on average, and a compound carries its elements' errors in proportion.", "The states at the Fermi level are averaged over about 0.1 eV.", "A label such as Al1 counts that element's sites, in the structure's order.", "The formation energy is relative to bcc W and fcc Al."], "values": {"formation_energy_eV_per_atom": -0.132, "energy_above_hull_meV_per_atom": 53, "cohesive_energy_eV_per_atom": 5.18, "band_gap_eV": 0.0, "states_at_fermi_level_per_eV_per_atom": 0.25, "unenhanced_sommerfeld_coefficient_mJ_per_K2_per_mol_of_atoms": 0.59, "density_g_per_cm3": 8.77, "volume_Å3_per_atom": 15.0, "magnetic_order": "none", "formation_energy_with_spin_orbit_eV_per_atom": -0.115, "band_gap_with_spin_orbit_eV": 0.0, "states_at_fermi_level_with_spin_orbit_per_eV_per_atom": 0.26, "dimensions_of_bonding": 3, "is_polar": false, "nearest_neighbours_Å": {"Al–Al": 2.61, "W–Al": 2.63}, "neighbours": {"W": "10 Al at 2.63 to 2.87 Å and 2 W at 3.12 Å [cuboctahedron]", "Al1": "6 Al (2 at 2.61, 2 at 2.98 and 2 at 3.03 Å) and 6 W (4 at 2.63 and 2 at 2.87 Å) [cuboctahedron]", "Al2": "8 Al (4 at 2.61, 2 at 2.98 and 2 at 3.03 Å) and 4 W (2 at 2.73 and 2 at 2.77 Å) [cuboctahedron]"}, "lowest_mixture_of_other_formulas": [{"formula": "W3Al8", "space_group": "C2/m", "share_of_atoms": 0.873, "formation_energy_eV_per_atom": -0.2, "structure_is_by_analogy": true}, {"formula": "W3Al", "space_group": "Pm-3n", "share_of_atoms": 0.127, "formation_energy_eV_per_atom": -0.082, "structure_is_by_analogy": true}], "energy_above_that_mixture_meV_per_atom": 53}, "structure": {"cell": {"a": 3.706, "b": 13.195, "c": 3.681}, "sites": [["W", "4c", 0, 0.0957, 0.25], ["Al", "4c", 0, 0.43, 0.25], ["Al", "4c", 0, 0.7479, 0.25]], "relaxed_in": "r²SCAN", "before_relaxation": {"source": "a calculated one from the Alexandria database", "space_group": "Cmcm", "cell": {"a": 3.728, "b": 13.255, "c": 3.707}, "sites": [["W", "4c", 0, 0.0954, 0.25], ["Al", "4c", 0, 0.43, 0.25], ["Al", "4c", 0, 0.7478, 0.25]]}}, "notes_on_the_results": {"notes": ["Learned potentials relaxed some other structures of this formula and put them higher, and DFT didn't calculate them. The nearest is in space group P6_422, and is estimated to lie about 95 meV per atom higher.", "The relaxed crystal is itself among the listed phases, one from Alexandria.", "No lower state came from starting with parallel spins.", "Its electrons could fill whole bands, but these overlap the next by at least 0.70 eV."]}, "run_times": {"relaxation_and_ground_state": ["The learned potential PET-MAD, first guess at the structure, which DFT may not use (6 atoms): 11 s on 4 vCPUs (AMD EPYC).", "Our DFT code, r²SCAN single point, 5 runs (6 atoms): from 10 s (100 k-points, spin-polarised) to 31 s (1,080 k-points) on 4 vCPUs (Intel Xeon), summing to 74 s.", "Our DFT code, r²SCAN relaxation (6 atoms, 400 k-points, 7 steps): 18 s on 4 vCPUs (Intel Xeon).", "Our DFT code, r²SCAN single point with band energies, 2 runs (6 atoms, 512 k-points): 9 s (bands at 400 k-points) and 17 s (bands at 1,286 k-points) on 16 vCPUs (Intel Xeon).", "Our DFT code, r²SCAN single point with band energies, 2 runs (6 atoms, 512 k-points): 9 s (bands at 24 k-points) and 9 s (bands at 15 k-points) on 4 vCPUs (Intel Xeon).", "Our DFT code, r²SCAN single point with density of states (6 atoms, 256 k-points, 2,048-point k-mesh for the density of states): 14 s on 4 vCPUs (Intel Xeon).", "Our DFT code, r²SCAN+SOC single point with density of states (6 atoms, 256 k-points, 2,048-point k-mesh for the density of states): 23 s on 16 vCPUs (Intel Xeon).", "Together these used 22 vCPU-minutes."]}}